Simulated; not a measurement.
{"formula": "InGa14Sn", "space_group": "Amm2", "property": "plasma frequency and Fermi velocity", "method": {"name": "r²SCAN", "program": "The DFT code and BoltzTraP2 26.3.1", "known_error": "In our tests on 28 metals, its plasma frequencies missed the measured ones by 13% in the median and were mostly too high, most of all in the magnets Fe and FeSn, at 1.7 and 2.6 times the measured."}, "notes": ["BoltzTraP2 interpolated the bands from 14812 irreducible k-points. The sums over the Fermi surface are at 300 K, without spin–orbit coupling. The plasma frequency is Drude's, unscreened. All electrons are taken to have one mean free path λ, which isn't calculated. Correlations that make electrons heavier are left out.", "The remaining notes are on the crystal's structure and ground state.", "r²SCAN puts grey tin, the reference for Sn, about 0.1 eV per atom too far below white tin, the metal (against the real difference in Mehl et al., arXiv:2010.07168). So a metal's formation energy can be about 0.1 eV too high for each Sn atom, as our fit to measured intermetallics also finds, with a wide scatter. That changes its energy above the hull only where elemental Sn is a competing phase."], "structure": {"cell": {"a": 5.408, "b": 8.309, "c": 14.518}, "sites": [["In", "2a", 0, 0, 0], ["Ga", "2b", 0.5, 0, 0.1622], ["Ga", "2b", 0.5, 0, 0.6699], ["Ga", "4c", 0.2552, 0, 0.3239], ["Ga", "4c", 0.2535, 0, 0.8285], ["Ga", "4d", 0, 0.2513, 0.2544], ["Ga", "4e", 0.5, 0.2498, 0.9206], ["Ga", "8f", 0.2549, 0.2543, 0.0936], ["Sn", "2a", 0, 0, 0.4944]], "relaxed_in": "r²SCAN", "starting_structure": "a calculated one from the Alexandria database"}, "values": {"plasma_frequency_eV": 7.19, "rms_fermi_velocity_1e5_m_per_s": 10.5, "resistivity_times_mean_free_path_1e-16_ohm_m2": 10.8, "lowest_plasma_frequency_eV": 6.02, "highest_plasma_frequency_eV": 9.03, "resistivity_times_mean_free_path_along_best_axis_1e-16_ohm_m2": 7.36, "resistivity_times_mean_free_path_along_worst_axis_1e-16_ohm_m2": 14.3}, "ground_state": {"method": "r²SCAN", "program": "dft", "energy_above_hull_meV_per_atom": 99, "magnetic_order": "none"}, "notes_on_the_results": {"notes": ["The plasma frequency is 9.03 eV along a, 6.13 along b and 6.02 along c, with a root mean square of 7.19. On their own k-mesh, these sums have 0.37 states per eV and atom at the Fermi level.", "The resistivity times λ is 7.36 × 10⁻¹⁶ Ω m² along a, 14.0 along b and 14.3 along c, with a harmonic mean of 10.8."]}, "run_times": {"this_property": ["r²SCAN single point with band energies, 25 runs (16 atoms, 144 k-points): from 21 s (bands at 52 k-points) to 6.3 min (bands at 1,646 k-points) on 16 vCPUs, summing to 85 min.", "BoltzTraP2, band interpolation and Boltzmann transport, 5 runs (16 atoms, 11 bands): from 14 s (52 irreducible k-points) to 43 s (1,924 irreducible k-points) on 4 vCPUs (AMD EPYC), summing to 1.9 min.", "BoltzTraP2, band interpolation and Boltzmann transport, 2 runs (16 atoms, 11 bands): 1.7 min (5,388 irreducible k-points) and 12 min (14,812 irreducible k-points) on 32 vCPUs (AMD EPYC).", "Together these used 30 vCPU-hours."]}}